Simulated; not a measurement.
{"formula": "Cs2AgMg2F7", "space_group": "I4/mmm", "property": "spin–orbit splittings at the band edges", "method": {"name": "r²SCAN with spin–orbit coupling", "program": "dft", "known_error": "In our tests on 11 semiconductors with no atom heavier than tellurium, r²SCAN's split-off energies were typically 5% under the measured ones (in Carrier and Wei, arXiv:cond-mat/0403409), while its gaps are usually too narrow, and its spin splittings have had only one test against measurement (Sakano et al., arXiv:1205.3005)."}, "notes": ["The bands, and so the gap, were made self-consistent with spin–orbit coupling, with no atom moved.", "The crystal has an inversion, which with time reversal keeps every level twofold, so no band's spins are split.", "Coordinates of k are in the reciprocal axes of the conventional cell.", "The remaining notes are on the crystal's structure and ground state.", "r²SCAN puts Cu's and Ag's filled d levels too high, so such a compound's gap is typically 1 to 2 eV too narrow, and can close."], "structure": {"cell": {"a": 4.065, "c": 22.686}, "sites": [["Cs", "4e", 0, 0, 0.184], ["Ag", "2a", 0, 0, 0], ["Mg", "4e", 0, 0, 0.4155], ["F", "2b", 0, 0, 0.5], ["F", "4e", 0, 0, 0.3279], ["F", "8g", 0, 0.5, 0.0836]], "relaxed_in": "r²SCAN", "starting_structure": "a calculated one from the Alexandria database"}, "values": {"r²SCAN_gap_without_the_coupling_eV": 3.96, "r²SCAN_gap_with_the_coupling_eV": 3.8, "valence_top_at": "near k = (0.5, 0, 0.33)", "conduction_bottom_at": "Γ", "valence_spin_splitting_meV": 0, "valence_spin_splitting_coefficient_α_eV_Å": 0, "conduction_spin_splitting_meV": 0, "conduction_spin_splitting_coefficient_α_eV_Å": 0}, "ground_state": {"method": "r²SCAN", "program": "dft", "energy_above_hull_meV_per_atom": 30, "magnetic_order": "none"}, "notes_on_the_results": {"notes": ["Without the coupling, neither edge is a threefold level that lies clear of the other bands, so no split-off energy is given."]}, "run_times": {"this_property": ["r²SCAN+SOC single point with band energies (12 atoms, 49 k-points, with a search for the band edges over many further k-points): 16 s on 16 vCPUs (Intel Xeon)."]}}